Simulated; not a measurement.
{"fragment": "Al(dmap)I2", "formula": "AlC5H12NOI2", "abbreviations": {"dmap": "1-dimethylamino-2-propoxide, C5H12NO"}, "face": "Ni₂Al₃(10-11)", "about": "Part of a network of reactions for the thermal atomic layer deposition of Ni2Al3 on itself. The slab was cut from the crystal at rev-vdW-DF2's lattice (a = 4.023, c = 4.895 Å), and is 8.5 Å thick, with its lowest 56% of atoms held and Al outermost. In rev-vdW-DF2 it had the lowest surface energy of 27 endings of 9 low-index faces that aren't polar, each in its smallest cell, at chemical potentials midway between those of the film's equilibria with its two neighbouring solids. In rev-vdW-DF2's tests of this slab with Cl, CO and an adatom, a finer k-mesh than the energies' moved an energy of adsorption by up to 0.01 eV (0.9%), a wider cell (where the site was the same) by 0.01 eV (0.9%), and more held layers by 0.04 eV (2.9%), where the percentages are of those energies' mean size.", "method": "Plane-wave PAW DFT. rev-vdW-DF2 made the structures and vibrations, from starts that learned potentials proposed, and r²SCAN+rVV10, optB88-vdW and RPBE are single points on those structures. optB88-vdW is close kin to rev-vdW-DF2, so their agreement shows little, and RPBE has no dispersion, so it binds large fragments too weakly. A star marks what is adsorbed. Each fragment is alone in its cell on a clean face, where a film that grows is crowded and rough. Energies are electronic, with no zero-point energy unless they say so. The slab is Al96Ni48, with its lowest 80 atoms held, in a cell of 1.93 nm² by 27.5 Å, with a dipole correction. Its k-mesh is 2×2 shifted for structures and 3×3 for energies, which are extrapolated from a Gaussian smearing of 0.2 eV. Each energy had a search for lower electronic states. rev-vdW-DF2's also tested for a magnet, and the other methods have spin only where it found one. Free molecules and solids were relaxed in rev-vdW-DF2 too, in cells and meshes of their own, and each method has one cutoff for them and the slab. Atoms count as bonded within 1.22 times the sum of their covalent radii plus 0.1 Å, and hollows of different stacking aren't told apart. Wavenumbers are with the slab held still, so by the reduced mass the stretch of a bond to one of its atoms is too low, by up to about half where that atom is much the lighter.", "search": "The learned potential PET-MAD relaxed 112 starts, which were made by docking it at random sites. It then tried 96 changes to the lowest. Another learned potential relaxed 144 more starts. DFT relaxed 5 of the proposed structures. Its state came from none of those searches' starts, but from a second search or a saddle's descent.", "known_errors": ["Against 9 binding energies of H, O and small molecules on Ru, Rh and Ir, derived from measurements, the mean absolute error was 0.33 eV (29% of the mean size) in rev-vdW-DF2, 0.49 (43%) in r²SCAN+rVV10, 0.33 (29%) in optB88-vdW and 0.29 (25%) in RPBE. In rev-vdW-DF2, all of them were too strong. RPBE's error is mostly that of NH₃ and two alkanes, which it binds too weakly or not at all. In rev-vdW-DF2, 7 differences between them of over 0.2 eV (0.61 on average) were 25% off, and 100% had the right sign. So rev-vdW-DF2 missed our pass mark (0.2 eV and 25%, with differences under 50% off and 85% right in sign). Trends between faces are barely tested. No measured case had a halogen, a precursor or a large ligand, or was on Mo or a compound.", "In all 26 whole reactions that were checked against tabulated enthalpies (of metal halides, carbonyls and RuO₄), all four methods put the way from the gaseous precursor to the film too far uphill, by a mean 1.6 to 1.9 eV a molecule (47% to 57% of the mean size). Their spread doesn't show this error, and how it's shared among the steps is unknown.", "A random 75 early fragments were searched again, about three times as hard and from another seed. In rev-vdW-DF2 that found a state over 0.1 eV lower (3% of a mean formation energy) in 6 of them, by at most 0.8 eV. The larger ones among them had had about 50 to 65 starts on PET-MAD, where later ones have 112."], "first_starts_that_became_something_else_on_PET-MAD": {"Al(dmap)I* + I*": 69, "Al(dmap)* + 2 I*": 14}, "adsorption_energy_eV": {"reaction": "Al(dmap)I2(g) → Al(dmap)I2*", "rev-vdW-DF2": -2.44, "r²SCAN+rVV10": -2.51, "optB88-vdW": -2.54, "RPBE": -0.8, "range": "1.74 eV, 84% of their mean size (0.10 eV without RPBE)", "signs": "agree"}, "formation_energy_eV": {"reaction": "Al(solid) + 5 CH4(g) + H2O(g) + NH3(g) + 2 HI(g) → Al(dmap)I2* + 7.5 H2(g)", "rev-vdW-DF2": -1.66, "r²SCAN+rVV10": -1.4, "optB88-vdW": -2.09, "RPBE": 1.57, "range": "3.66 eV, 218% of their mean size (0.69 eV without RPBE)", "signs": "differ, but only by RPBE's"}, "desorption": {"about": "Whole, by detailed balance with an ideal gas, assuming that every collision sticks with no barrier, on 15 sites a nm². It may react sooner. The adsorbate's atoms vibrate harmonically on a rigid slab, with imaginary modes and those under 50 cm⁻¹ raised to that, which understates the entropy of what is loosely bound.", "°C": [200, 300, 400], "rev-vdW-DF2_zero_point_change_on_adsorbing_eV": -0.02, "free_energy_of_adsorption_at_10_Pa_eV": {"rev-vdW-DF2": [-0.96, -0.66, -0.36], "r²SCAN+rVV10": [-1.03, -0.73, -0.43], "optB88-vdW": [-1.06, -0.76, -0.46], "RPBE": [0.67, 0.98, 1.27]}, "log10_rate_constant_per_s": {"rev-vdW-DF2": [-6.6, -2.2, 0.8], "r²SCAN+rVV10": [-7.4, -2.9, 0.3], "optB88-vdW": [-7.7, -3.1, 0.1], "RPBE": [10.8, 12.2, 13.1], "range": [18.5, 15.3, 13.0], "range_without_RPBE": [1.1, 0.9, 0.7]}}, "in_rev-vdW-DF2": {"bonded": "Al to 2 Al; O to 1 Al; N to 1 Al; I to 2 Al", "bonds_to_the_slab_Å": {"Al1–Al(s)": [2.56, 2.9], "O8–Al(s)": [1.9], "N12–Al(s)": [2.24], "I21–Al(s)": [2.95, 3.25]}, "own_bonds_Å": {"C2–C6": 1.52, "Al1–O8": 1.87, "C6–O8": 1.45, "C6–C9": 1.54, "C9–N12": 1.51, "N12–C13": 1.49, "N12–C17": 1.49, "Al1–I21": 2.81, "Al1–I22": 2.56}, "bader_charge_e": -1.47, "bader_charges_e": {"Al1": 1.07, "C2": 0.02, "C6": 0.47, "O8": -1.46, "C9": 0.27, "N12": -1.08, "C13": 0.27, "C17": 0.28, "I21": -0.71, "I22": -0.74}, "work_function_eV": {"clean": 3.88, "with_it": 3.68}, "largest_move_of_a_slab_atom_Å": 0.31, "wavenumbers_cm-1": "20 27 30 55 62 76 85 103 110 144 152 172 207 216 240 250 266 291 323 332 361 401 417 452 487 505 572 811 846 885 903 960 995 1022 1074 1083 1115 1134 1165 1208 1246 1275 1307 1349 1362 1386 1404 1420 1422 1429 1432 1442 1446 1449 2778 2906 2910 2916 2946 2951 2989 2995 3016 3023 3026 3026", "poses_and_their_eV_above_it_on_the_structures_mesh": [["Al to 2 Al; O to 1 Al; N to 1 Al; I to 2 Al", 0.0], ["Al to 2 Al; O to 1 Al; I to 1 Al (×2)", 0.36]], "structure_Å": "Al1 0.00 0.00 2.39; C2 3.24 0.16 3.80; H3 4.18 0.50 4.27; H4 2.44 0.21 4.55; H5 3.37 -0.88 3.48; C6 2.91 1.04 2.60; H7 3.74 0.94 1.86; O8 1.73 0.54 1.92; C9 2.76 2.54 2.94; H10 1.82 2.91 2.51; H11 2.68 2.66 4.04; N12 3.86 3.44 2.46; C13 3.59 4.78 3.06; H14 4.36 5.49 2.73; H15 3.61 4.70 4.16; H16 2.61 5.13 2.73; C17 5.17 2.98 2.98; H18 5.44 2.00 2.56; H19 5.14 2.92 4.08; H20 5.95 3.70 2.69; I21 0.62 -2.72 2.75; I22 -0.63 1.18 4.57; Al(s) -1.09 -0.17 0.08; Al(s) 1.59 0.55 0.03; Al(s) 3.87 3.71 0.23; Al(s) 2.35 -2.46 0.01; Al(s) -0.60 -2.84 0.07"}, "doubts": ["Some of these results are doubtful; see the notes after them."], "notes_on_the_results": {"doubts": ["In DFT 3 of its 5 starts didn't stay whole, and the lowest of those became Al(dmap)I* + I*, so this minimum may be a high and short-lived one, whose energy is no guide to how strongly the face binds it."]}, "run_times": ["a search for a fragment's poses with the learned potential PET-MAD (166 atoms): 1,505 s on 16 vCPUs (AMD EPYC).", "relaxations with a learned potential, and not DFT (166 atoms): 33 s on one shared H100.", "rev-vdW-DF2 relaxation of a slab, 6 runs (144 to 166 atoms): 128 to 843 s each on 16 vCPUs (AMD EPYC, AMD EPYC 9755, Intel Xeon).", "rev-vdW-DF2 single point on a slab, with a search for lower electronic states, 2 runs (144 atoms): 99 to 707 s each on 16 vCPUs (AMD EPYC, Intel Xeon).", "r²SCAN+rVV10 single point on a slab, with a search for lower electronic states, 2 runs (144 to 166 atoms): 380 to 872 s each on 16 vCPUs (AMD EPYC 9755, Intel Xeon).", "optB88-vdW single point on a slab, with a search for lower electronic states, 2 runs (144 to 166 atoms): 102 to 287 s each on 16 vCPUs (AMD EPYC, AMD EPYC 9755).", "RPBE single point on a slab, with a search for lower electronic states, 2 runs (144 to 166 atoms): 76 to 235 s each on 16 vCPUs (AMD EPYC, AMD EPYC 9755).", "a run of the DFT code that needed more memory (166 atoms): 731 s on 16 vCPUs (AMD EPYC 9755).", "rev-vdW-DF2 single point on a slab, with a search for lower electronic states (166 atoms): 833 s on 32 vCPUs (AMD EPYC 9755).", "rev-vdW-DF2 force constants of an adsorbate by finite differences in the DFT code, 4 runs (166 atoms): 2,466 to 3,750 s each on 16 vCPUs (AMD EPYC 9755)."]}